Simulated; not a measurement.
{"formula": "SrCO3", "space_group": "P2_1/m", "property": "infrared spectrum", "method": {"name": "r²SCAN, from the harmonic vibrations at Γ and the Born charges", "program": "dft", "known_error": "In our tests of r²SCAN on 200 measured infrared and Raman lines of 41 crystals, half of the frequencies were within 1.6% and nine in ten within 7%, soft ones worst, but no intensity was compared with a measurement."}, "notes": ["By symmetry, the optical modes are 9Ag + 6Bg, seen in Raman spectra alone; and 5Au + 7Bu, seen in infrared spectra alone.", "Only a few kinds of bond are examined in naming a mode's motion, so it may also stretch others.", "The lines are at their harmonic, transverse frequencies. Stability away from Γ wasn't calculated. Intensities are areas, averaged over directions and for a mole of the formula as it's written. A relative one has the largest as 100, and is null where symmetry forbids the line. Brackets give the direction of the field that is absorbed. Only the main shares of the kinetic energy are given.", "The remaining notes are on the crystal's structure and ground state.", "The gap in r²SCAN is typically 20 to 30% too narrow, by our tests."], "caution": "Some of these results are doubtful; see the notes after them.", "values": {"infrared_active_lines": 12, "strongest_line_cm-1": 1416, "its_intensity_km_per_mol": 1400, "total_intensity_km_per_mol": 3412, "highest_polar_longitudinal_frequency_cm-1": 1557, "lines": [{"frequency_cm-1": 84, "symmetry": "Bg", "relative_intensity": null, "raman_active": true, "kinetic_energy": "Sr 55%, O 36%"}, {"frequency_cm-1": 89, "symmetry": "Ag", "relative_intensity": null, "raman_active": true, "kinetic_energy": "Sr 71%, O 24%"}, {"frequency_cm-1": 96, "symmetry": "Au (∥ b)", "relative_intensity": 1, "raman_active": false, "kinetic_energy": "O 96%", "motion": "turns CO₃ groups"}, {"frequency_cm-1": 139, "symmetry": "Ag", "relative_intensity": null, "raman_active": true, "kinetic_energy": "Sr 90%"}, {"frequency_cm-1": 150, "symmetry": "Bg", "relative_intensity": null, "raman_active": true, "kinetic_energy": "O 98%", "motion": "turns CO₃ groups"}, {"frequency_cm-1": 166, "symmetry": "Ag", "relative_intensity": null, "raman_active": true, "kinetic_energy": "O 70%, Sr 22%"}, {"frequency_cm-1": 173, "symmetry": "Bg", "relative_intensity": null, "raman_active": true, "kinetic_energy": "O 48%, Sr 44%"}, {"frequency_cm-1": 175, "symmetry": "Bu (⊥ b)", "relative_intensity": 11, "raman_active": false, "kinetic_energy": "O 48%, Sr 41%", "motion": "shifts CO₃ groups"}, {"frequency_cm-1": 180, "symmetry": "Au (∥ b)", "relative_intensity": 6, "raman_active": false, "kinetic_energy": "O 78%, Sr 18%", "motion": "turns CO₃ groups"}, {"frequency_cm-1": 186, "symmetry": "Au (∥ b)", "relative_intensity": 7, "raman_active": false, "kinetic_energy": "O 75%, Sr 20%"}, {"frequency_cm-1": 195, "symmetry": "Bu (⊥ b)", "relative_intensity": 11, "raman_active": false, "kinetic_energy": "O 61%, Sr 31%"}, {"frequency_cm-1": 214, "symmetry": "Ag", "relative_intensity": null, "raman_active": true, "kinetic_energy": "O 71%, C 18%", "motion": "shifts CO₃ groups"}, {"frequency_cm-1": 259, "symmetry": "Ag", "relative_intensity": null, "raman_active": true, "kinetic_energy": "O 87%"}, {"frequency_cm-1": 263, "symmetry": "Bg", "relative_intensity": null, "raman_active": true, "kinetic_energy": "O 100%", "motion": "turns CO₃ groups"}, {"frequency_cm-1": 264, "symmetry": "Bu (⊥ b)", "relative_intensity": 5, "raman_active": false, "kinetic_energy": "O 89%", "motion": "turns CO₃ groups"}, {"frequency_cm-1": 694, "symmetry": "Au (∥ b)", "relative_intensity": 0, "raman_active": false, "kinetic_energy": "O 92%", "motion": "bends CO₃ groups"}, {"frequency_cm-1": 697, "symmetry": "Bg", "relative_intensity": null, "raman_active": true, "kinetic_energy": "O 92%", "motion": "bends CO₃ groups"}, {"frequency_cm-1": 700, "symmetry": "Ag", "relative_intensity": null, "raman_active": true, "kinetic_energy": "O 91%", "motion": "bends CO₃ groups"}, {"frequency_cm-1": 707, "symmetry": "Bu (⊥ b)", "relative_intensity": 0, "raman_active": false, "kinetic_energy": "O 91%", "motion": "bends CO₃ groups"}, {"frequency_cm-1": 863, "symmetry": "Bu (⊥ b)", "relative_intensity": 3, "raman_active": false, "kinetic_energy": "C 80%, O 20%", "motion": "bends CO₃ groups"}, {"frequency_cm-1": 867, "symmetry": "Ag", "relative_intensity": null, "raman_active": true, "kinetic_energy": "C 79%, O 21%", "motion": "bends CO₃ groups"}, {"frequency_cm-1": 1095, "symmetry": "Bu (⊥ b)", "relative_intensity": 0, "raman_active": false, "kinetic_energy": "O 100%", "motion": "stretches C–O symmetrically"}, {"frequency_cm-1": 1096, "symmetry": "Ag", "relative_intensity": null, "raman_active": true, "kinetic_energy": "O 100%", "motion": "stretches C–O symmetrically"}, {"frequency_cm-1": 1416, "symmetry": "Au (∥ b)", "relative_intensity": 100, "raman_active": false, "kinetic_energy": "C 73%, O 27%", "motion": "stretches C–O antisymmetrically"}, {"frequency_cm-1": 1430, "symmetry": "Bu (⊥ b)", "relative_intensity": 98, "raman_active": false, "kinetic_energy": "C 73%, O 27%", "motion": "stretches C–O antisymmetrically"}, {"frequency_cm-1": 1449, "symmetry": "Ag", "relative_intensity": null, "raman_active": true, "kinetic_energy": "C 72%, O 28%", "motion": "stretches C–O antisymmetrically"}, {"frequency_cm-1": 1470, "symmetry": "Bg", "relative_intensity": null, "raman_active": true, "kinetic_energy": "C 74%, O 26%", "motion": "stretches C–O antisymmetrically"}]}, "structure": {"cell": {"a": 4.299, "b": 5.08, "c": 6.417, "beta": 108.21}, "sites": [["Sr", "2e", 0.1082, 0.25, 0.2723], ["C", "2e", 0.5013, 0.25, 0.746], ["O", "2e", 0.8028, 0.25, 0.8682], ["O", "4f", 0.3553, 0.0307, 0.6785]], "relaxed_in": "r²SCAN", "starting_structure": "a calculated one from the Alexandria database"}, "ground_state": {"method": "r²SCAN", "program": "dft", "energy_above_hull_meV_per_atom": 18, "magnetic_order": "none"}, "notes_on_the_results": {"notes": ["The second strongest line, at 1430 cm⁻¹, is 98% as strong as the strongest, so a small error could make them change places.", "The Born charges, as means over directions and each element's atoms, are 2.51 for Sr, 2.16 for C and −1.56 for O. A line's dipole needn't follow from the mean Born charges, since their principal values run from 0.22 to 3.15 for C and from −2.53 to −0.82 for O.", "The remaining notes are on the crystal's structure and ground state.", "The crystal lies 18 meV per atom above another structure of this formula, a measured one (COD 9008198) in space group Pnma."]}, "run_times": {"this_property": ["r²SCAN DFPT Γ-point phonons, permittivity and Born charges with their ground state (10 atoms, 72 k-points, further k-points of its own for the field's response): 10 s on 16 vCPUs (Intel Xeon)."]}}